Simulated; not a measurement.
{"formula": "Na2Mo2O5(SeO3)2", "space_group": "C2/c", "property": "electric field gradients and quadrupole couplings", "method": {"name": "r²SCAN", "program": "dft", "known_error": "In our tests on 74 crystals, 83 quadrupole couplings of various elements lay typically 10% from the measured ones, and within 25% four times in five, though small ones can be far off."}, "notes": ["The gradients are for atoms at rest. Vzz is the tensor's principal value of largest size. A coupling is the size of eQVzz/h, for the isotope's tabulated quadrupole moment Q (Stone, IAEA, INDC(NDS)-0833, 2021). A site's number counts its element's sites in the structure's order.", "The remaining notes are on the crystal's structure and ground state.", "The gap in r²SCAN is typically 20 to 30% too narrow, by our tests."], "values": {"sites": {"Na1": {"Vzz_1e21_V_per_m2": 1.43, "asymmetry": 0.6, "Vzz_axis": "at 85° to its shortest bond (to O)", "isotope": "23Na", "quadrupole_coupling_size_MHz": 3.59, "highest_NQR_line_MHz": 1.9}, "Na2": {"Vzz_1e21_V_per_m2": -0.34, "asymmetry": 0.37, "Vzz_axis": "at 43° to its shortest bond (to O)", "isotope": "23Na", "quadrupole_coupling_size_MHz": 0.849, "highest_NQR_line_MHz": 0.434}, "Mo": {"Vzz_1e21_V_per_m2": -6.91, "asymmetry": 0.62, "isotope": "95Mo", "quadrupole_coupling_size_MHz": 3.68, "highest_NQR_line_MHz": 1.04}, "Se": {"Vzz_1e21_V_per_m2": -36.4, "asymmetry": 0.16}, "O1": {"Vzz_1e21_V_per_m2": 5.97, "asymmetry": 0.13, "isotope": "17O", "quadrupole_coupling_size_MHz": 3.7, "highest_NQR_line_MHz": 1.11}, "O2": {"Vzz_1e21_V_per_m2": 4.26, "asymmetry": 0.07, "isotope": "17O", "quadrupole_coupling_size_MHz": 2.63, "highest_NQR_line_MHz": 0.79}, "O3": {"Vzz_1e21_V_per_m2": 4.11, "asymmetry": 0.54, "isotope": "17O", "quadrupole_coupling_size_MHz": 2.54, "highest_NQR_line_MHz": 0.726}, "O4": {"Vzz_1e21_V_per_m2": 14.5, "asymmetry": 0.14, "isotope": "17O", "quadrupole_coupling_size_MHz": 8.96, "highest_NQR_line_MHz": 2.68}, "O5": {"Vzz_1e21_V_per_m2": 13.7, "asymmetry": 0.17, "isotope": "17O", "quadrupole_coupling_size_MHz": 8.47, "highest_NQR_line_MHz": 2.53}, "O6": {"Vzz_1e21_V_per_m2": 13.3, "asymmetry": 0.38, "isotope": "17O", "quadrupole_coupling_size_MHz": 8.24, "highest_NQR_line_MHz": 2.41}}}, "structure": {"cell": {"a": 16.55, "b": 6.474, "c": 9.413, "beta": 114.66}, "sites": [["Na", "4c", 0.25, 0.25, 0], ["Na", "4e", 0, 0.7416, 0.25], ["Mo", "8f", 0.1019, 0.2189, 0.2245], ["Se", "8f", 0.1675, 0.2545, 0.6107], ["O", "4e", 0, 0.1202, 0.25], ["O", "8f", 0.0566, 0.2631, 0.0279], ["O", "8f", 0.1072, 0.4602, 0.306], ["O", "8f", 0.1222, 0.1062, 0.7077], ["O", "8f", 0.1776, 0.0969, 0.4763], ["O", "8f", 0.2263, 0.2403, 0.2363]], "relaxed_in": "r²SCAN", "starting_structure": "a calculated one from the Materials Project"}, "ground_state": {"method": "r²SCAN", "program": "dft", "energy_above_hull_meV_per_atom": 0, "magnetic_order": "none"}, "run_times": {"this_property": ["r²SCAN single point with electric field gradients (34 atoms, 100 k-points): 18 s on 16 vCPUs (AMD EPYC)."]}}